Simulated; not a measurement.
{"formula": "LaAmCl4", "space_group": "C2/c", "property": "relaxed structure and formation energy", "method": {"name": "r²SCAN+rVV10", "program": "dft", "known_error": "On compounds of Pa to Cm in our tests, with or without rVV10, it missed over 50 measured formation enthalpies by 0.07 to 0.08 eV per atom and 147 volumes by 2.2% on average."}, "notes": ["DFT took every step of the relaxation. No distortion of lower symmetry was looked for, except any that an order of spins or orbitals brings, so the crystal may be unstable against one.", "The values with spin–orbit coupling rest on a further run, with no atom moved and the spins started along c. All the others leave it out. With Pa to Cm we haven't tested the coupling's effect on the formation energy against measurement, and it can differ much between functionals and between programs.", "The hull is built from a list of measured and predicted phases of these elements, in the same method. Most of those were relaxed by a learned potential and then loosely by DFT, which in a few left the potential's cell as it was.", "In our tests the cohesive energies of Th to Cm missed by up to 1 eV per atom.", "The density takes Am's mass number as 243.", "A label such as Cl1 counts that element's sites, in the structure's order.", "Our list of phases has no other structure of this formula, so none was compared.", "Nearly all the compounds of Am from which the hull is built are copies of like elements' compounds, so a missing competing phase is likelier than usual.", "In our tests against measurement, r²SCAN bound trivalent americium too weakly, by about 0.8 eV for each Am atom, and tetravalent by 0.4. So it can make americium divalent where it really isn't.", "Americium has no stable isotope, so this crystal is radioactive.", "Its gap is called direct or indirect in the zone of the magnetic cell, which is twice as large as the crystal's primitive cell and folds its bands. r²SCAN puts the filled 5f levels of americium too high and the empty ones too low, so the real gap may be much wider than r²SCAN's, as it was by 1.5 to 2 eV in our tests of three dioxides.", "Its two gaps alone don't show whether spin–orbit coupling has inverted the bands.", "r²SCAN+rVV10 can choose the wrong magnetic order, or give one to a crystal that really has none."], "values": {"formation_energy_eV_per_atom": -2.56, "energy_above_hull_meV_per_atom": 18, "cohesive_energy_eV_per_atom": 4.58, "band_gap_eV": 0.35, "gap_is_direct": true, "least_direct_gap_eV": 0.35, "density_g_per_cm3": 5.41, "volume_Å3_per_atom": 26.81, "magnetic_order": "antiferromagnetic", "kind_of_order_is_decided_in_this_method": true, "net_moment_μB_per_formula_unit": 0.0, "formation_energy_with_spin_orbit_eV_per_atom": -2.518, "band_gap_with_spin_orbit_eV": 0.35, "dimensions_of_bonding": 3, "is_polar": false, "nearest_neighbours_Å": {"Am–Cl": 2.95, "La–Cl": 2.95}, "neighbours": {"La": "8 Cl at 2.95 to 3.01 Å and 2 La at 3.43 Å [LaCl₈ square antiprism]", "Am": "8 Cl at 2.95 to 3.01 Å", "Cl1": "2 Am at 2.98 and 2.99 Å and 2 La at 3.00 and 3.01 Å", "Cl2": "2 La at 2.95 and 2.96 Å and 2 Am at 2.95 and 3.01 Å"}, "lowest_mixture_of_other_formulas": [{"formula": "AmCl2", "space_group": "Pnma", "share_of_atoms": 0.5, "formation_energy_eV_per_atom": -2.59, "structure_is_by_analogy": true}, {"formula": "LaCl3", "space_group": "P6_3/m", "share_of_atoms": 0.333, "formation_energy_eV_per_atom": -2.871, "structure_is_from": "the Materials Project"}, {"formula": "LaCl", "space_group": "P6_3/mmc", "share_of_atoms": 0.167, "formation_energy_eV_per_atom": -1.954, "structure_is_by_analogy": true}], "energy_above_that_mixture_meV_per_atom": 18}, "structure": {"cell": {"a": 9.118, "b": 12.737, "c": 6.856, "beta": 126.1}, "sites": [["La", "4e", 0, 0.0065, 0.25], ["Am", "4e", 0, 0.6339, 0.25], ["Cl", "8f", 0.1208, 0.1806, 0.0773], ["Cl", "8f", 0.1899, 0.4402, 0.2524]], "relaxed_in": "r²SCAN+rVV10", "before_relaxation": {"source": "a guess, made by putting other elements into another crystal's structure, with its cell estimated from like compounds, by learned potentials and a fit to DFT's volumes", "space_group": "C2/c", "cell": {"a": 9.108, "b": 12.85, "c": 6.775, "beta": 125.45}, "sites": [["La", "4e", 0, 0.0076, 0.25], ["Am", "4e", 0, 0.6352, 0.25], ["Cl", "8f", 0.1216, 0.178, 0.0744], ["Cl", "8f", 0.1919, 0.4408, 0.2526]]}}, "notes_on_the_results": {"notes": ["Through its 8 Cl, La shares faces with 2 La and 2 Am, edges with 3 Am, and corners with 4 Am. Through its 8 Cl, Am shares faces with 2 La, edges with 3 La and 4 Am, and corners with 4 La.", "The formation energy is relative to double hcp La, double hcp Am (antiferromagnetic in r²SCAN+rVV10, unlike the real metal) and Cl₂ molecules.", "The relaxed crystal is itself among the listed phases, one built by analogy with a form of LaEuI₄."]}, "run_times": {"relaxation_and_ground_state": ["r²SCAN+rVV10 single point (12 atoms, 36 k-points, spin-polarised): 1.8 min on 4 vCPUs (Intel Xeon).", "r²SCAN+rVV10 single point, 15 runs (spin-polarised): from 32 s (24 atoms, 48 k-points, light settings) to 4.0 min (24 atoms, 144 k-points) on 16 vCPUs (Intel Xeon), summing to 16 min.", "r²SCAN+rVV10 relaxation (12 atoms, 120 k-points, spin-polarised, 5 steps): 2.7 min on 16 vCPUs (Intel Xeon).", "r²SCAN+rVV10 single point with band energies, 4 runs (24 atoms, spin-polarised): from 70 s (24 k-points, bands at 13 k-points) to 7.1 min (144 k-points, bands at 142 k-points) on 16 vCPUs (Intel Xeon), summing to 17 min.", "r²SCAN+rVV10+SOC single point with band energies, 2 runs (24 atoms, 24 k-points): 16 min (bands at 13 k-points) and 2.0 h (with a search for the band edges over many further k-points) on 16 vCPUs (Intel Xeon).", "Together these used 45 vCPU-hours."]}}